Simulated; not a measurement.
{"property": "capture of carriers at a defect's level", "host": "wurtzite AlN", "formula": "AlN", "space_group": "P6_3mc", "defect": "B on a site of Al next to Hf on a site of Al", "symbol": "B_Al–Hf_Al", "level": "(0/-1)", "method": "Every value is calculated by DFT, and not measured, in our plane-wave PAW DFT code. Each is under its method's name: the screened hybrid HSE06; DD-r²SCAN, which is r²SCAN with a share of 1/ε∞ = 0.236 of unscreened exact exchange; the middle-range hybrid HISS; or plain r²SCAN, whose gap is too narrow. The cell has 160 sites, on r²SCAN's lattice, with one mean-value k-point and smooth cutoffs centred on 480 eV (HSE06 and HISS) and 510 eV (DD-r²SCAN and r²SCAN). Each charge's start came from a search of many sites, shapes and spins in r²SCAN and HSE06, on an earlier build. HSE06 relaxed those starts. To find two states that a downhill path joins, one charge's structure is then given the other charge and relaxed. Each method relaxed both states at those spins, and followed each along the line through the minima, with closed shells kept unpolarised. Lower electronic states were searched for at both minima's structures, and not at the other points. The points take a looser SCF tolerance than the default, which moved a test's energy by under 0.2 meV. Where the carrier leaves its orbital on the defect, the difference of the two curves is extended as a straight line. Levels have Kumagai and Oba's correction (Phys. Rev. B 89, 195205), and count from that method's own band edges. The ions beyond the cell are added, as a second vibration that a point charge displaces, to the relaxation energies, Huang–Rhys factors, light, barriers and cross-sections. Cross-sections follow Alkauskas, Yan and Van de Walle (Phys. Rev. B 90, 075202), on each method's anharmonic curves. All take HSE06's electron–phonon coupling with the bands within 26 meV of the edge, uncorrected for the cell's charge, and a point charge's Sommerfeld factor at HSE06's harmonic mean mass. That analysis is by our own code. There is no spin–orbit coupling, dispersion term, vibrational entropy or narrowing of the gap by vibrations.", "lab_check": {"result": "This kind missed most of the marks that were set before it was compared with measurements. Only its levels passed. The figures are HSE06's, mostly for Si, Ge and GaN, and no gate oxide or silicon nitride was checked.", "levels": "Passed in HSE06 and DD-r²SCAN, and missed in the other two. 55 of 57 were found, and missed by 0.13 eV on average (10% of the gap), and by up to 0.67. DD-r²SCAN's missed by 0.13, HISS's by 0.18 and r²SCAN's by 0.28. Differences within a host missed by 0.14 eV, which is 90% of their mean size, though those over 0.2 eV had the right sign in 93% of pairs. The only three in oxides (Ga₂O₃ and ZnO) were all about 0.4 eV too shallow (34 to 71% of their depth). HSE06's gaps of GaN and AlN are 8% too narrow, and the other hybrids' 5 to 16% too wide. Oxides' gaps may be further off.", "relaxation_energies": "Missed. 20 were too large by 0.17 eV on average (53% of the measured mean), as an offset and not a factor, and the other hybrids' were larger still. In GaN about 0.07 eV of that comes from how the measured ones are defined. Changes within a host were good to 28%, and those over 0.1 eV had the right sign in 96% of pairs. Ten phonon energies were 37% too low, largely as they leave out the ions beyond the cell.", "light": "Missed. All 16 energies were too low, by 0.45 eV on average (17%; DD-r²SCAN's missed by 12% and HISS's by 11%) and by up to 1.3 in ZnO, though changes over 0.2 eV within a host all had the right sign. Ten widths in GaN were within 11% on average, but their order was unreliable.", "cross_sections": "Missed badly. 30 of 44 got a value. The 16 that release under three times their relaxation energy were off by a median factor of 10, and by up to 10⁵. The other 14 were off by a median factor of about 6,000, and by up to 10¹⁰ or more, nearly all too low, as were all 7 at attractive centres.", "barriers": "Missed. The cross-sections' own had a value for only 11, which missed by 0.02 eV on average, or as much as their size. Of the 16 classical barriers on the curves, 8 were under 0.1 eV, and the rest were 0.12 to 2.3 eV. So a high barrier or a small cross-section here doesn't show that the real capture is slow."}, "known_error": "A random sample, of 69 levels of 25 defects, was repeated in HSE06 in a cell about twice as large, at one k-point. In gaps over 2 eV the levels moved by 0.3% of the gap on average, the relaxation energies by 1.5% of their mean and the barriers by 5% of theirs. In narrower gaps those were 1.3%, 7% and 27%, the last mostly in a few cases. Cross-sections typically moved under twofold, but at worst by over 10⁵ (in Ge). By the later, fuller set of those repeats, about one in nine distances between the minima, and one in seven Huang–Rhys factors, moved by 10% or more. Searching 26 crossings in all coordinates changed their barriers by about 20% of their mean, and lowered 5 by over 0.1 eV. In a small cell, VASP's HSE06 repeated 172 sums of the two relaxation energies to 0.3% of their mean in the wider gaps, and to 0.5% in the narrower. In one more it ended in another electronic state, and was 55% higher. A barrier that rests on an extended curve is rough. Searching 61 defects again, with three times the random moves, found a lower state at 7 of their 183 stable charges (4%).", "definitions": "Q is the mass-weighted distance along the straight line from the higher charge's minimum (x = 0) to the lower's (x = 1). A charge's relaxation energy is its energy at the other's structure above its own minimum. Its phonon energy is from the cell's curvature along Q about that minimum, and its Huang–Rhys factor counts the phonons in its relaxation. A barrier on the curves is the least classical energy at which the two states meet, with the carrier at its band's edge. Tunnelling or a crossing off the line can make a real activation energy far lower, and a repulsive centre's field adds to it. Marcus's is (released − λ)²/4λ, for the mean relaxation energy λ, where the two are within twofold. A capture is inverted if it releases more than the final charge's relaxation energy. Light's energies are vertical ones, between the level and that band's edge. They're given where they lie in the gap and both charges keep the carrier on the defect, and don't show that it glows. A width is at half height, for a Gaussian. It takes one vibration along the line for all those in the cell, and so is narrower than they would give wherever soft and stiff ones both take part. A cross-section is for direct capture by many phonons alone, into one final structure, and is the coefficient over √(3kT/m), with the density-of-states mass. It leaves out capture through excited or hydrogen-like states, other vibrations, Auger capture and light, so a real one can be far larger. The carrier is taken to be in its band, though many oxides trap holes by themselves. A host's atom between the sites, with an empty site beside it, has sometimes just swung aside by about 1 Å, with its bonds whole. A small v is a vacancy.", "notes_with_values_in_HSE06_unless_they_name_another_method": ["Some of these results are doubtful; see the notes after them."], "band_gap_eV": {"HSE06": 5.59, "DD-r²SCAN": 6.65, "HISS": 6.62, "r²SCAN": 4.91}, "level_above_valence_band_eV": {"HSE06": 4.51, "DD-r²SCAN": 5.09, "HISS": 5.05, "r²SCAN": 4.0}, "distance_between_the_minima_u½Å": {"HSE06": 1.56, "DD-r²SCAN": 1.53, "HISS": 1.56, "r²SCAN": 1.54}, "longest_move_of_an_atom_Å": {"HSE06": 0.23, "DD-r²SCAN": 0.22, "HISS": 0.22, "r²SCAN": 0.23}, "part_of_each_relaxation_energy_from_ions_beyond_the_cell_eV": 0.2, "states": [{"charge": 0, "net_spin_μB": 1, "structure_in_HSE06": "One Hf lies on a 4-fold site of Al, with 5 N at 2.02 to 2.92 Å and 1 B at 2.57 Å. One B lies 0.61 Å from a 4-fold site of Al, with 3 N at 1.58 to 1.59 Å and 1 Hf at 2.57 Å. Those two atoms are 2.57 Å apart.", "relaxation_energy_eV": {"HSE06": 1.22, "DD-r²SCAN": 1.28, "HISS": 1.32, "r²SCAN": 1.2}, "phonon_energy_meV": {"HSE06": 54, "DD-r²SCAN": 58, "HISS": 58, "r²SCAN": 55}, "Huang_Rhys_factor": {"HSE06": 21.0, "DD-r²SCAN": 20.0, "HISS": 21.0, "r²SCAN": 20.0}}, {"charge": -1, "net_spin_μB": 0, "structure_in_HSE06": "One Hf lies on a 4-fold site of Al, with 4 N at 2.02 to 2.16 Å and 1 B at 2.36 Å. One B lies 0.84 Å from a 4-fold site of Al, with 3 N at 1.65 Å, 1 Al at 2.32 Å and 1 Hf at 2.36 Å. Those two atoms are 2.36 Å apart.", "relaxation_energy_eV": {"HSE06": 1.05, "DD-r²SCAN": 1.11, "HISS": 1.15, "r²SCAN": 1.03}, "phonon_energy_meV": {"HSE06": 63, "DD-r²SCAN": 64, "HISS": 65, "r²SCAN": 62}, "Huang_Rhys_factor": {"HSE06": 15.0, "DD-r²SCAN": 16.0, "HISS": 16.0, "r²SCAN": 15.0}}], "electron_capture": {"reaction": "B_Al–Hf_Al(0) + e⁻ → B_Al–Hf_Al(-1)", "centre": "neutral", "energy_released_eV": {"HSE06": 1.08, "DD-r²SCAN": 1.55, "HISS": 1.57, "r²SCAN": 0.9}, "barrier_on_the_curves_eV": {"HSE06": 0.0, "DD-r²SCAN": 0.07, "HISS": 0.06, "r²SCAN": 0.01}, "Marcus's_barrier_eV": {"HSE06": 0.0, "DD-r²SCAN": 0.03, "HISS": 0.02, "r²SCAN": 0.01}, "emitted_light_eV": {"DD-r²SCAN": 0.44, "HISS": 0.43}, "absorbed_light_that_frees_the_carrier_eV": {"HSE06": 2.3, "DD-r²SCAN": 2.83, "HISS": 2.89, "r²SCAN": 2.11}, "direct_multiphonon_cross_section_at_300_K_cm²": {"HSE06": 1.5e-15, "DD-r²SCAN": 4.3e-16, "HISS": 4.9e-16, "r²SCAN": 1.2e-15}, "its_range_among_the_hybrids_in_decades": 0.5, "in_HSE06": {"coupling_eV_per_u½Å": 0.022, "coupling_taken_at": "B_Al–Hf_Al(-1)", "Sommerfeld_factor_at_300_K": 1.0, "coefficient_at_300_K_cm³_per_s": 3.2e-08, "cross_section_cm²": {"150 K": 2.3e-15, "450 K": 1.1e-15}, "its_activation_energy_near_300_K_eV": -0.02}}, "hole_capture": {"reaction": "B_Al–Hf_Al(-1) + h⁺ → B_Al–Hf_Al(0)", "centre": "attractive", "energy_released_eV": {"HSE06": 4.51, "DD-r²SCAN": 5.09, "HISS": 5.05, "r²SCAN": 4.0}, "barrier_rests_on_an_extended_curve_in": "HSE06, DD-r²SCAN, HISS and r²SCAN", "barrier_on_the_curves_eV": {"HSE06": "over 2.5", "DD-r²SCAN": "over 2.5", "HISS": "over 2.5"}, "Marcus's_barrier_eV": {"HSE06": "over 2.5", "DD-r²SCAN": "over 2.5", "HISS": "over 2.5", "r²SCAN": 1.87}, "emitted_light_eV": {"HSE06": 3.29, "DD-r²SCAN": 3.82, "HISS": 3.73, "r²SCAN": 2.8}, "its_width_at_0_K_eV": {"HSE06": 0.7, "DD-r²SCAN": 0.72, "HISS": 0.73, "r²SCAN": 0.69}, "absorbed_light_that_frees_the_carrier_eV": {"HSE06": 5.56, "DD-r²SCAN": 6.2, "HISS": 6.19}, "doubts_on_the_cross_section": "In HSE06 the capture releases over three times its relaxation energy, where one vibration gives far too little, and other routes usually take over. The coupling along the line is very weak, as it is where symmetry forbids it, so other vibrations, or a band just past the edge, may carry the capture. An attractive centre often captures much faster through its hydrogen-like states.", "direct_multiphonon_cross_section_at_300_K_cm²": {"HSE06": "under 1e-24", "DD-r²SCAN": "under 1e-24", "HISS": "under 1e-24", "r²SCAN": "under 1e-24"}, "in_HSE06": {"coupling_eV_per_u½Å": 0.0022, "coupling_taken_at": "B_Al–Hf_Al(0)", "Sommerfeld_factor_at_300_K": 16.0}}, "agreement_between_methods": {"the_level_lies": {"in the gap's upper half": "HSE06, DD-r²SCAN, HISS and r²SCAN"}, "the_lower_barrier_on_the_curves_is": {"the electron's": "HSE06, DD-r²SCAN, HISS and r²SCAN"}, "the_electron's_capture_is": {"inverted": "HSE06, DD-r²SCAN and HISS", "not inverted": "r²SCAN"}, "the_hole's_capture_is": {"inverted": "HSE06, DD-r²SCAN, HISS and r²SCAN"}, "range_of_λ_among_the_hybrids_as_percent_of_its_mean": 8}, "atoms_in_HSE06": {"orbital_that_takes_the_carrier": "By Löwdin's projections at x = 0.5 and one k-point, which can make like atoms differ, it has 36% on B1 (mostly p), 22% on Hf1 (mostly d), 6% on Al1 (mostly p) and 5% on N3 (mostly p), and 2% on the half of the atoms that is furthest from the defect.", "bonds_and_near_distances_that_change_most_Å_from_0_to_-1": ["Al1–B1 2.626 → 2.324", "Hf1–B1 2.574 → 2.358", "Al1–N7 1.892 → 1.972", "N6–Hf1 2.081 → 2.159", "N1–B1 1.577 → 1.654", "N2–B1 1.580 → 1.654"], "columns": "atom | place at x = 0, in Å from the defect's middle | move to x = 1, in Å | moments at x = 0 and 1, in μB | Bader charges likewise", "nearest_atoms": ["Hf1 | -0.73 1.05 -0.14 | 0.06 -0.01 0.03 | 0.23 0.00 | 2.27 2.23", "B1 | 0.73 -1.05 0.14 | 0.01 0.23 0.04 | 0.27 0.00 | 1.80 1.04", "N1 | -0.63 -0.95 -0.65 | -0.04 0.01 -0.03 | 0.05 0.00 | -2.26 -2.20", "N2 | 0.74 -1.52 1.64 | 0.01 0.00 0.03 | 0.04 0.00 | -2.43 -2.40", "N3 | 2.13 -0.77 -0.59 | 0.06 -0.04 -0.04 | 0.06 0.00 | -2.44 -2.41", "N4 | 0.88 2.10 -0.74 | 0.00 0.05 -0.04 | 0.02 0.00 | -2.29 -2.29", "N5 | -0.83 1.11 1.92 | -0.01 0.02 0.04 | 0.02 0.00 | -2.30 -2.31", "N6 | -2.48 2.02 -0.70 | -0.02 0.00 0.00 | 0.02 0.00 | -2.32 -2.36", "Al1 | 2.29 1.06 -0.04 | -0.10 -0.07 0.03 | 0.06 0.00 | 2.48 2.47", "N7 | 3.85 1.94 -0.67 | -0.04 -0.02 0.02 | 0.00 0.00 | -2.48 -2.48"]}, "curves_in_HSE06": {"columns": "x | Q in u½Å | the cell's energy in eV above its own minimum, of B_Al–Hf_Al(0) | of B_Al–Hf_Al(-1). Brackets mark a point that the curve leaves out, as one charge's electrons are changing their state there or before it, and a dash one that wasn't obtained.", "points": ["-2.37 | -3.69 | 2.803 | –", "-1.66 | -2.58 | 1.334 | (3.238)", "-0.91 | -1.41 | 0.521 | 2.166", "-0.39 | -0.61 | 0.116 | 1.414", "0.00 | 0.00 | 0.000 | 0.849", "0.25 | 0.39 | 0.056 | 0.521", "0.50 | 0.78 | 0.236 | 0.250", "0.75 | 1.17 | 0.554 | 0.067", "1.00 | 1.56 | 1.021 | 0.000", "1.37 | 2.13 | 1.996 | 0.166", "1.69 | 2.63 | 3.141 | 0.621", "2.01 | 3.13 | (4.537) | 1.419", "2.34 | 3.64 | – | 2.620"]}, "host_crystal": {"primitive_cell_Å": ["3.1071 0.0000 0.0000", "-1.5536 2.6908 0.0000", "0.0000 0.0000 4.9789"], "supercell_matrix": [[-4, 0, 0], [1, -2, 2], [2, 5, 0]], "nearest_image_Å": 12.4, "means_over_directions_in_r²SCAN": {"optical_permittivity": 4.24, "static_permittivity": 8.23, "mean_longitudinal_optical_phonon_meV": 113}, "masses_of_one_band_and_valley_in_HSE06": {"electron": {"density_of_states": 0.3, "harmonic_mean": 0.3}, "hole": {"density_of_states": 1.6, "harmonic_mean": 0.64}}}, "notes_on_the_results": {"notes_with_values_in_HSE06_unless_they_name_another_method": ["This B_Al–Hf_Al(0) lies 0.53 eV above the lowest that was found at that charge, and so is metastable. The level between the two charges' lowest states is at 5.04 eV from the valence band's edge.", "In the search for starts B_Al–Hf_Al(-1) had another spin within 0.1 eV, so its spin is undecided."]}, "run_times": ["HSE06 relaxation and search for lower electronic states in our DFT code, 4 runs (160 atoms): 20 to 164 s each on one H100.", "HSE06 in our DFT code: both charges' relaxations, the points of both curves, and the searches for lower electronic states (160 atoms): 162 s on one H100.", "HSE06 relaxation of the perfect supercell, and band edges in the primitive cell, in our DFT code (160 atoms): 16 s on one H200.", "HSE06 electron–phonon couplings with the band edges in our DFT code (160 atoms): 84 s on one H100.", "DD-r²SCAN in our DFT code: both charges' relaxations, the points of both curves, and the searches for lower electronic states (160 atoms): 177 s on one H100.", "DD-r²SCAN relaxation of the perfect supercell, and band edges in the primitive cell, in our DFT code (160 atoms): 17 s on one H200.", "HISS in our DFT code: both charges' relaxations, the points of both curves, and the searches for lower electronic states (160 atoms): 173 s on one H100.", "HISS relaxation of the perfect supercell, and band edges in the primitive cell, in our DFT code (160 atoms): 34 s on one H200.", "r²SCAN in our DFT code: both charges' relaxations, the points of both curves, and the searches for lower electronic states (160 atoms): 425 s on 32 vCPUs (Intel Xeon 6975P-C).", "r²SCAN relaxation of the perfect supercell, and band edges in the primitive cell, in our DFT code (160 atoms): 12 s on one H200."]}